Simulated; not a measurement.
{"formula": "MnFeGe", "space_group": "P-3m1", "property": "core-level shift in X-ray photoemission", "of": {"line": "Mn 2p", "reference": "ferromagnetic MnP, in space group 62"}, "method": {"name": "r²SCAN without spin–orbit coupling, with a core electron lifted to the Fermi level on one atom in a supercell of 48 atoms, and the valence electrons relaxed (ΔSCF). Our own script subtracts the reference crystal's result", "program": "VASP 6.6.1", "known_error": "Our only tests on magnets were ten lines of Fe, Co, Ni, NiO, Co₃Sn₂S₂, CuBi₂O₄ and VN (to which r²SCAN gives moments), of which divalent Cu's lay 1.5 eV below the measured one, and the others from 0.7 below to 0.4 above, while in ionic oxides without moments most lines were about 1 eV too high."}, "notes": ["The sites of Mn are numbered as the structure lists them, and a value without a site is the mean over its atoms.", "A positive shift is a higher binding energy than the reference's. The initial-state part is from the level's depth in the ground state, and the screening part is positive where the hole is screened less well than in the reference. Satellites, vibrations and surfaces are left out.", "The level's depth is from the crystal's own cell, and the screening part from two runs of the supercell with the same settings, with the hole and without. There the hole's atom is a species of its own, and the others may have softer PAW files.", "The reference was calculated at its measured structure.", "The remaining notes are on the crystal's structure and ground state.", "r²SCAN puts the magnetic metals Cr, Fe and Co too low in energy beside many of their compounds, so one that has been made can seem unstable, most of all where that element is among its competing phases.", "r²SCAN can give a metal moments that are too large, or that the real one lacks, and can choose the wrong order.", "r²SCAN's large moments on Mn made several metals' volumes over 5% too large in our tests."], "caution": "The crystal's structure or ground state is in some doubt; see the notes after the results.", "structure": {"cell": {"a": 4.133, "c": 5.323}, "sites": [["Mn", "1a", 0, 0, 0], ["Mn", "1b", 0, 0, 0.5], ["Fe", "2d", "1/3", "2/3", 0.2015], ["Ge", "2d", "1/3", "2/3", 0.7387]], "relaxed_in": "r²SCAN", "starting_structure": "a calculated one from the Open Quantum Materials Database"}, "values": {"binding_energy_from_the_fermi_level_eV": 638.73, "binding_energy_shift_eV": 0.03, "initial_state_part_eV": -0.22, "screening_part_eV": 0.25, "binding_energy_from_the_fermi_level_by_site_eV": {"Mn1": 638.62, "Mn2": 638.85}, "binding_energy_shift_by_site_eV": {"Mn1": -0.08, "Mn2": 0.15}, "initial_state_part_by_site_eV": {"Mn1": -0.5, "Mn2": 0.07}, "screening_part_by_site_eV": {"Mn1": 0.42, "Mn2": 0.08}, "counted_from": "the Fermi level", "reference_counted_from": "the Fermi level"}, "ground_state": {"method": "r²SCAN", "program": "our DFT code", "energy_above_hull_meV_per_atom": 97, "magnetic_order": "ferrimagnetic"}, "notes_on_the_results": {"notes": ["The spins were started in the crystal's ferrimagnetic order. The calculated moment on Mn, if it is real, would split the line into a multiplet. That is left out, since the level is averaged over both spins, so a spectrum's tallest peak may lie elsewhere. The hole changes its atom's valence moment from 3.2 to 2.8 μB at Mn1 and from 3.7 to 2.6 μB at Mn2. A real line then has satellites, and this is the energy of its best screened part.", "In the reference, the hole changes its atom's moment from 1.9 to 0.3 μB, which is part of the screening there.", "The remaining notes are on the crystal's structure and ground state.", "The crystal's relaxation began in space group P6_3/mmc with 6 atoms in the primitive cell, and didn't keep that symmetry.", "The crystal lies 97 meV per atom above another structure of this formula, one built by analogy with a form of MnNiGe, in space group Pnma.", "Against the structure on which the magnetic orders were first compared, the lowest one's relaxation strains the crystal by up to 1.3% and shifts atoms by up to 0.26 Å."]}, "run_times": {"this_property": ["VASP, r²SCAN ground state with its core levels, 2 runs (spin-polarised): 4.0 min (6 atoms, 1,152 k-points) and 4.5 min (8 atoms, 896 k-points) on 16 vCPUs.", "VASP, r²SCAN ΔSCF core-level binding energy from a ground state and a core-hole run, 3 runs (spin-polarised): from 29 min to 75 min (both of those: 48 atoms, 36 k-points) on 16 vCPUs, summing to 2.4 h.", "Together these used 40 vCPU-hours.", "Its runs, timed or not, include those on its reference."]}}